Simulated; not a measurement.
{"property": "energy of a planar fault", "host": "AlN", "host_structure": "wurtzite", "fault": "I2 stacking fault on (0 0 0 1)", "condition": "−2% of biaxial strain", "series": ["The I2 stacking fault on (0 0 0 1) in wurtzite AlN, by biaxial strain"], "definition": "The energy is the excess over the perfect crystal, for each unit of the fault's area. The strain lies in the fault's plane, and the crystal is free along the normal.", "method": "r²SCAN, with plane waves and PAW, in a periodic cell of 40 atoms with no vacuum, and one fault in its 50 Å. The stacking defines the structure, so none was searched for. The atoms and the cell relaxed along the normal, keeping the threefold symmetry. The plane waves faded out smoothly about a cutoff of 510 eV, with Gaussian smearing of 0.01 eV, and energies are taken to zero width. It was relaxed on 9×9×1 k-points, and its energy is on 15×15×1. The DFT code's search for lower electronic states ran on each final structure, and included magnetic ones. HSE06, PBEsol and LDA repeated it as single points on r²SCAN's structures, at 480, 480 and 480 eV. The structures were scaled by 1.002 for PBEsol and 0.994 for LDA, which brings the pure host to that functional's own volume. HSE06 took the coarser mesh, and its energies add r²SCAN's change from that to the finer one. TASK gave band edges alone. There is no spin–orbit coupling, and no vibration or temperature. Neighbours are listed out to 2.30 Å, or to 1.22 times the nearest one's distance if that is more.", "known_errors": "Against measured intrinsic, I2 and single Shockley faults in 20 semiconductors, the median error was 10% (6 mJ/m²) in r²SCAN, 11% in HSE06, 18% in PBEsol and 29% in LDA. r²SCAN missed by a factor of 1.7 to 4.6 in ZnO, where it was low, and in GaN, InN, BeO, ZnS and ZnSe, where it was high. Other stackings' energies weren't checked. Cells half as long again moved 14 faults' energies by 1.2 mJ/m² (0.5%) on average, and at most by 9 (2.5%). The effect of strain or of carriers hasn't been checked against measurements.", "fault_energy_mJ_per_m2": {"r2SCAN": 158, "HSE06": 174, "PBEsol": 140, "LDA": 144}, "agreement": "The methods agree on the sign. They span 34, or 22% of their mean size.", "band_edges": {"about": "These are one-electron levels of the repeated cell, with no exciton. Each shift is from the perfect crystal's edge, aligned by the atoms' potentials midway between faults, and a narrowing over the gap means that the bands overlap. r²SCAN looked for the edges at the crystal's valleys and along lines of the plane's zone, and the other functionals took its best k-points, which are in the cell's first two reciprocal vectors. A share is a level's within 6 Å of a fault's middle, where 25% of the atoms lie. A level that the fault binds weakly or repels depends on the faults' spacing, and on the field that their steps of potential leave between them. A shift away from the gap comes from the repetition, and a lone fault has none. Against 12 measured falls of an exciton's energy at stacking faults, HSE06's narrowing had a median error of 23% (0.03 eV). It was within 15% for six of seven faults in 4H-SiC and 78% too large for the (4,1) fault, and 31 to 52% too small in GaN, ZnO and GaAs. Other boundaries' levels weren't checked. Cells half as long again moved five narrowings by 0.02 eV (14%) on average, and more than doubled 3C-SiC's, which is polar.", "HSE06": {"perfect_gap_eV": 5.986, "narrowing_eV": 0.844, "last_filled_level": {"shift_eV": 0.137, "share_near_a_fault": 0.52, "k_in_the_plane": [0.0, 0.0]}, "first_empty_level": {"shift_eV": -0.707, "share_near_a_fault": 0.98, "k_in_the_plane": [0.5, 0.0]}}, "r2SCAN": {"perfect_gap_eV": 5.276, "narrowing_eV": 0.771, "last_filled_level": {"shift_eV": 0.139, "share_near_a_fault": 0.54, "k_in_the_plane": [0.0, 0.0]}, "first_empty_level": {"shift_eV": -0.632, "share_near_a_fault": 0.98, "k_in_the_plane": [0.5, 0.0]}}, "TASK": {"perfect_gap_eV": 6.275, "narrowing_eV": 1.019, "last_filled_level": {"shift_eV": 0.16, "share_near_a_fault": 0.56, "k_in_the_plane": [0.0, 0.0]}, "first_empty_level": {"shift_eV": -0.859, "share_near_a_fault": 0.98, "k_in_the_plane": [0.5, 0.0]}}, "agreement_on_the_narrowing": "The methods agree on the sign. They span 0.248, or 28% of their mean size."}, "rise_in_an_electron's_potential_energy_across_the_fault_towards_the_cation_face_eV": {"r2SCAN": -0.459, "HSE06": -0.456, "PBEsol": -0.438, "LDA": -0.447}, "at_the_fault_r2SCAN": {"energy_for_each_cell_of_the_plane_meV": 79.0, "area_of_that_cell_ang2": 8.03, "on_the_coarser_mesh_mJ_per_m2": 158, "expansion_along_the_normal_ang": 0.049, "layers_by_cubic_or_hexagonal_stacking": "hhhhhhhhhcchhhhhhhhh", "nearest_inequivalent_atoms": [{"element": "N", "height_ang": -5.36, "stacking": "hexagonal", "neighbours_ang": "3 Al at 1.866, 1 Al at 1.892", "bader_charge_e": -2.5}, {"element": "Al", "height_ang": -4.74, "stacking": "hexagonal", "neighbours_ang": "3 N at 1.866, 1 N at 1.892", "bader_charge_e": 2.5}, {"element": "N", "height_ang": -2.85, "stacking": "hexagonal", "neighbours_ang": "3 Al at 1.866, 1 Al at 1.892", "bader_charge_e": -2.5}, {"element": "Al", "height_ang": -2.22, "stacking": "cubic", "neighbours_ang": "3 N at 1.866, 1 N at 1.901", "bader_charge_e": 2.5}, {"element": "N", "height_ang": -0.32, "stacking": "cubic", "neighbours_ang": "3 Al at 1.869, 1 Al at 1.901", "bader_charge_e": -2.5}, {"element": "Al", "height_ang": 0.31, "stacking": "cubic", "neighbours_ang": "3 N at 1.869, 1 N at 1.901", "bader_charge_e": 2.5}, {"element": "N", "height_ang": 2.21, "stacking": "cubic", "neighbours_ang": "3 Al at 1.868, 1 Al at 1.901", "bader_charge_e": -2.5}, {"element": "Al", "height_ang": 2.85, "stacking": "hexagonal", "neighbours_ang": "3 N at 1.868, 1 N at 1.891", "bader_charge_e": 2.5}, {"element": "N", "height_ang": 4.74, "stacking": "hexagonal", "neighbours_ang": "3 Al at 1.865, 1 Al at 1.891", "bader_charge_e": -2.5}, {"element": "Al", "height_ang": 5.36, "stacking": "hexagonal", "neighbours_ang": "3 N at 1.865, 1 N at 1.892", "bader_charge_e": 2.5}]}, "perfect_crystal_r2SCAN": {"space_group": "P6_3mc (186)", "unstrained_cell_to_which_the_indices_refer": {"a_ang": 3.107, "b_ang": 3.107, "c_ang": 4.979, "alpha": 90.0, "beta": 90.0, "gamma": 120.0}, "bulk_modulus_at_fixed_shape_and_sites_GPa": 211, "unstrained_gap_eV": 4.91, "stress_xx_yy_zz_GPa_tension_positive": [-10.6, -10.6, 0.0], "atoms": [{"element": "N", "neighbours_ang": "3 Al at 1.865, 1 Al at 1.893", "bader_charge_e": -2.5}, {"element": "Al", "neighbours_ang": "3 N at 1.865, 1 N at 1.893", "bader_charge_e": 2.5}]}, "structure_r2SCAN": {"space_group": "R3m (160)", "cell_ang": [[3.045, 0.0, 0.0], [1.522, 2.637, 0.0], [-1.522, -0.879, 50.359]], "atoms_ang": ["Al 0.000 0.000 -0.023", "N 0.000 0.000 1.869", "Al 1.522 0.879 2.493", "N 1.522 0.879 4.385", "Al 0.000 0.000 5.009", "N 0.000 0.000 6.901", "Al 1.522 0.879 7.526", "N 1.522 0.879 9.417", "Al 0.000 0.000 10.042", "N 0.000 0.000 11.933", "Al 1.522 0.879 12.558", "N 1.522 0.879 14.450", "Al 0.000 0.000 15.074", "N 0.000 0.000 16.966", "Al 1.522 0.879 17.590", "N 1.522 0.879 19.482", "Al 0.000 0.000 20.106", "N 0.000 0.000 21.998", "Al 1.522 0.879 22.623", "N 1.522 0.879 24.524", "Al 3.045 1.758 25.157", "N 3.045 1.758 27.058", "Al 0.000 0.000 27.691", "N 0.000 0.000 29.583", "Al 3.045 1.758 30.207", "N 3.045 1.758 32.098", "Al 0.000 0.000 32.723", "N 0.000 0.000 34.615", "Al 3.045 1.758 35.239", "N 3.045 1.758 37.131", "Al 0.000 0.000 37.755", "N 0.000 0.000 39.647", "Al 3.045 1.758 40.271", "N 3.045 1.758 42.163", "Al 0.000 0.000 42.787", "N 0.000 0.000 44.679", "Al 3.045 1.758 45.304", "N 3.045 1.758 47.195", "Al 0.000 0.000 47.820", "N 0.000 0.000 49.712"]}, "run_times": ["r²SCAN relaxation of the perfect crystal, in the DFT code (4 atoms): 10 s on 8 vCPUs (AMD EPYC).", "r²SCAN relaxation of a fault, with single points of it and of the perfect crystal, in the DFT code (40 atoms): 117 s on 16 vCPUs (AMD EPYC).", "HSE06 single points on r²SCAN's structures, in the DFT code (40 atoms): 849 s on 16 vCPUs (Intel Xeon Platinum 8375C).", "PBEsol search for the perfect crystal's volume, in the DFT code (4 atoms): 4 s on 8 vCPUs (AMD EPYC).", "PBEsol single points on r²SCAN's structures, in the DFT code (40 atoms): 119 s on 16 vCPUs (Intel Xeon Platinum 8488C).", "LDA search for the perfect crystal's volume, in the DFT code (4 atoms): 4 s on 8 vCPUs (AMD EPYC).", "LDA single points on r²SCAN's structures, in the DFT code (40 atoms): 141 s on 16 vCPUs (Intel Xeon Platinum 8259CL).", "TASK single points on r²SCAN's structures, in the DFT code (40 atoms): 140 s on 16 vCPUs (Intel Xeon)."]}